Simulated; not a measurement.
{"formula": "Ca4Al6WO16", "space_group": "I-43m", "property": "the elastic constants, and the bulk, shear and Young's moduli", "method": {"name": "small strains, starting from the crystal as relaxed in LDA", "program": "our DFT code", "run_in": "LDA", "as_run": ["Our DFT code strained the relaxed crystal, in LDA."], "in_general": "The cell is strained slightly along each independent direction, its atoms are relaxed, and the elastic constants are read from the stresses, in the ground state's own method and magnetic order. The moduli are Hill's means for a dense polycrystal at 0 K. They say how a perfect crystal gives at first, and nothing of when it yields or breaks. Our DFT code, VASP or ABINIT gives the forces and stresses, and our own scripts fit the constants to them. Outside our DFT code they also relax the atoms, and they correct VASP's stress for its cutoff."}, "notes": ["Our DFT code strained the relaxed crystal, in LDA."], "caution": "Some of these results are doubtful; see the notes after them.", "values": {"bulk_modulus_in_GPa": 92, "shear_modulus_in_GPa": 33, "Young's_modulus_in_GPa": 89}, "structure": {"cell": {"a": 9.263}, "sites": [["Ca", "8c", 0.2497, 0.2497, 0.2497], ["Al", "12d", 0.25, 0.5, 0], ["W", "2a", 0, 0, 0], ["O", "8c", 0.1104, 0.1104, 0.1104], ["O", "24g", 0.1542, 0.1542, 0.5457]], "relaxed_in": "LDA", "starting_structure": "a calculated one from the Materials Project"}, "notes_on_the_results": {"notes": ["Elastic constants in GPa (atoms relaxed under strains of about 1%): C₁₁ = 114, C₁₂ = 81.0, C₄₄ = 53.4.", "A polycrystal, by Hill's mean: bulk modulus 92.0 GPa, shear modulus 33.4 GPa, Young's modulus 89.5 GPa, Poisson's ratio 0.34. The crystal is so anisotropic that the mean is only a rough guide, since Reuss's and Voigt's bounds put the shear modulus between 28.2 and 38.7 GPa."]}, "run_times": {"this_calculation": ["Our DFT code, LDA relaxation in a fixed cell for the elastic constants, 2 runs (27 atoms, 4×4×4 k-mesh, 5 steps): 13 to 40 s each on 16 vCPUs (AMD EPYC).", "Our DFT code, LDA relaxation in a fixed cell for the elastic constants (27 atoms, 4×4×4 k-mesh, 2 steps): 19 s on 4 vCPUs (AMD EPYC).", "Together these used 15 vCPU-minutes."]}}